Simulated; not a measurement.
{"material": "amorphous Al₈₂Si₁₂Hf₆ oxynitride with 50% N", "nominal_atomic_percent": {"Al": 36.09, "Hf": 2.64, "N": 27.99, "O": 27.99, "Si": 5.28}, "how_its_cells_were_made": "The learned potential PET-MAD-S 1.6 cooled 6 melts of about 100 atoms (starting temperature 3300 to 3900 K) at 72 to 86 K/ps, with its pressure corrected to DFT's, to 45% of their starting temperature, and then to 300 K in a few ps. VASP, in r²SCAN+rVV10 without spin, then relaxed each glass's atoms and volume at 0 K. Springs kept the hot anions from pairing. So fast a quench leaves more disorder than a real glass has, and the composition may really crystallise or unmix.", "cell": "Number 6 of 6. One cell's values scatter about the glass's.", "atoms_in_the_cell": {"Al": 36, "Hf": 3, "N": 28, "O": 28, "Si": 5}, "structure": {"method": "A learned potential's quench, last relaxed in r²SCAN+rVV10 by our DFT code.", "cubic_cell_side_angstrom": 10.271, "positions_angstrom": {"Al": [[1.12, 0.36, 7.64], [3.65, 5.99, 7.96], [0.36, 1.92, 5.38], [0.44, 5.4, 8.0], [3.88, 6.87, 1.17], [4.73, 3.26, 2.05], [4.06, 5.49, 3.74], [9.07, 9.14, 1.97], [1.3, 9.31, 4.37], [7.76, 5.76, 7.12], [7.35, 1.92, 2.65], [8.24, 8.7, 7.02], [6.27, 5.92, 1.27], [6.33, 7.68, 9.34], [9.77, 6.88, 5.35], [9.2, 6.22, 0.63], [3.18, 0.37, 5.49], [0.01, 1.27, 2.39], [6.0, 3.52, 7.63], [7.26, 7.23, 4.14], [5.28, 0.6, 7.2], [8.08, 2.52, 5.3], [5.72, 8.23, 6.68], [8.98, 2.8, 8.21], [4.1, 8.14, 4.41], [2.19, 6.06, 5.46], [9.45, 0.88, 10.15], [3.79, 4.09, 9.98], [6.78, 4.56, 4.26], [6.2, 9.01, 1.41], [3.12, 0.98, 9.75], [3.07, 2.97, 7.09], [3.62, 0.44, 2.38], [0.48, 3.68, 0.32], [9.59, 4.05, 3.19], [2.17, 3.21, 3.88]], "Hf": [[0.88, 6.38, 2.88], [7.36, 9.97, 4.68], [6.24, 1.22, 10.16]], "N": [[2.03, 5.59, 7.18], [4.69, 7.57, 8.11], [2.57, 0.04, 0.93], [1.31, 0.33, 5.78], [0.51, 9.7, 2.73], [6.19, 1.26, 4.01], [0.3, 6.7, 9.45], [6.8, 9.9, 6.69], [4.3, 4.21, 8.11], [1.16, 7.47, 4.72], [5.5, 7.52, 0.73], [0.47, 2.57, 3.58], [10.22, 9.33, 0.18], [6.52, 3.24, 5.89], [4.66, 4.93, 1.18], [2.27, 5.04, 3.76], [3.19, 9.68, 3.89], [4.06, 9.39, 6.5], [1.93, 7.43, 1.32], [5.03, 3.91, 3.86], [10.0, 4.84, 1.57], [4.24, 1.81, 6.03], [8.54, 0.73, 1.8], [8.55, 8.2, 5.17], [2.04, 4.53, 0.1], [7.19, 7.39, 7.72], [1.94, 9.1, 8.5], [8.01, 3.34, 3.62]], "O": [[6.82, 5.93, 2.97], [7.56, 6.18, 0.07], [9.71, 5.55, 4.16], [10.1, 3.98, 8.92], [4.12, 7.08, 2.95], [7.36, 8.73, 2.77], [2.4, 1.67, 8.22], [4.12, 2.34, 0.14], [3.92, 6.52, 5.32], [8.08, 1.94, 9.59], [5.85, 8.19, 4.81], [9.41, 2.85, 6.43], [10.03, 1.19, 8.43], [9.51, 5.96, 6.85], [1.93, 2.99, 5.69], [9.79, 8.87, 7.77], [3.37, 2.22, 2.84], [3.21, 6.56, 9.67], [4.4, 10.23, 8.89], [7.15, 5.85, 5.42], [0.35, 1.98, 0.75], [7.56, 4.25, 8.05], [5.88, 1.89, 8.29], [6.93, 9.47, 10.06], [8.91, 0.95, 4.93], [5.24, 0.18, 1.6], [9.43, 7.39, 1.95], [6.29, 2.61, 1.43]], "Si": [[1.38, 9.2, 1.26], [0.43, 8.43, 9.04], [3.6, 8.91, 8.09], [1.75, 6.2, 0.02], [5.36, 2.48, 4.89]]}}, "density": {"method": "The volume that VASP's r²SCAN+rVV10 gave after the learned potential's quench.", "known_error": "It was 4% from the measured density (root mean square) in 45 oxide glasses and dense films.", "g_per_cm3": 3.81}, "thermal_conductivity": {"method": "Calculated by the harmonic theory of Allen and Feldman, in r²SCAN+rVV10 without spin, by our plane-wave PAW DFT code. That relaxed the cell's atoms again at its volume, to 0.003 eV/Å, and found its force constants by perturbation theory, at 500 eV and Γ. They were interpolated to 4×4×4 wavevectors, with the long-ranged forces of the Born charges. A mode's diffusivity sums its couplings to the others by the heat flux, and we gave that sum's delta function a Gaussian's standard deviation of 1.6 meV, which is four spacings of the lower half of the modes. The modes have Bose–Einstein statistics, and the structure is frozen at every temperature. Anharmonicity, the long free paths of sound waves, any electrons' heat and a film's interfaces are left out.", "known_error": "It usually reads low, and it failed its check on films. For about 55 bulk oxide glasses at room temperature, it gave a median 0.8 of the measured value, and 0.65 to 1.1 for eight in ten. About a quarter of those were measured as diffusivities, which we multiplied by our own heat capacities. For 19 oxide and nitride films the median was 0.8 too, but that range was 0.5 to 1.6, and it predicted the changes between one laboratory's films no better than assuming none. In–Zn and In–Ga–Zn oxides read 0.45 to 0.75, and no oxide of Hf or Zr could be checked. Other temperatures are nearly unchecked, and the cold values can be much lower still, as Si₃N₄'s was at 100 K.", "cautions": ["Some of these results are doubtful; see the notes after them."], "at_300_k_w_per_m_k": 1.34, "along_x_y_and_z_at_300_k_w_per_m_k": [1.41, 1.32, 1.3], "by_temperature_w_per_m_k": {"100 K": 0.467, "150 K": 0.774, "200 K": 1.02, "250 K": 1.2, "300 K": 1.34, "400 K": 1.52, "500 K": 1.62, "600 K": 1.68}, "notes_on_the_results": {"cautions": ["In this cell, halving or doubling the Gaussian changes the value at 100 K by 10%."]}}, "dielectric_response": {"method": "Perturbation theory in r²SCAN+rVV10 by our DFT code, on a shifted 2×2×2 mesh, with the ions' part from the harmonic modes at Γ. One soft mode can dominate that part in a cell.", "known_error": "These weren't themselves checked against measurements. In 356 oxide cells both constants were a median 2% above those of a method in VASP, whose static constant erred by about 25% against measured oxides. That one was 1.6 to 1.8 times too high for five of nine films with much La or Zr, and only 0.4 to 0.6 of the four highest measured constants, those of Nb₂O₅, SrTa₂O₆, LaLuO₃ and a bismuth borate.", "electronic_dielectric_constant": 3.78, "static_dielectric_constant": 11.3, "mean_born_charges_e": {"Al": 2.74, "Hf": 4.56, "N": -2.44, "O": -2.12, "Si": 3.06}}, "run_times": ["r²SCAN+rVV10 relaxation, perturbation theory with a field and Allen–Feldman sums in our DFT code (100 atoms): 370 s on 16 vCPUs (AMD EPYC)."]}